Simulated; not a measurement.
{"formula": "Bi3Se4", "space_group": "R-3m", "property": "lattice thermal conductivity", "of": {"temperature_K": 600}, "method": {"name": "the phonons' Boltzmann equation with three-phonon, four-phonon and isotope scattering but none by electrons, and wave-like tunnelling between branches, on forces from r²SCAN+rVV10", "program": "The DFT code, phono3py 4.13 and FourPhonon 1.3, with our own scripts for the force constants", "known_error": "In our tests near 300 K, some in PBEsol, crystals that were too anharmonic for this method or had imaginary modes came out at 0.3 to 4 times the measured value."}, "notes": ["The supercells' electrons are smeared by 0.2 eV, which weakens any anomaly that comes from the Fermi surface.", "Wavevectors q are in the reciprocal axes of the conventional cell.", "The vibrations are calculated without spin–orbit coupling, which can shift them with such heavy atoms."], "caution": "Some of these results are doubtful; see the notes after them.", "structure": {"cell": {"a": 4.325, "c": 37.706}, "sites": [["Bi", "3a", 0, 0, 0], ["Bi", "6c", 0, 0, 0.4281], ["Se", "6c", 0, 0, 0.1313], ["Se", "6c", 0, 0, 0.2905]], "relaxed_in": "r²SCAN+rVV10", "starting_structure": "a calculated one from the Materials Project"}, "values": {"conductivity_W_per_m_K": null}, "ground_state": {"method": "r²SCAN+rVV10", "program": "dft", "energy_above_hull_meV_per_atom": 76, "magnetic_order": "none"}, "notes_on_the_results": {"notes": ["The conductivity isn't settled, since in displacements as large as thermal motion's at 600 K the cubic forces are 36.1% of the harmonic ones, and we trust force constants of the lattice at rest only up to 30%. The fitted force constants give no imaginary phonon.", "Its phonons' widths are on average 13.4% of their frequencies, where we trust this perturbation theory only up to 8%. Much of the heat would pass by tunnelling between modes, which this method overestimates in a crystal of weakly bound layers, chains or molecules. The solution itself came to 0.65 W/(m K), as a mean over directions. That and the figures below may be far off, and count as no values. In our tests, crystals that were too anharmonic mostly came out at 0.4 to 0.9 times their measured conductivities, but CuI at 4 times. The force constants were fitted to the forces in 114 randomly displaced supercells, without the long-range forces of Born charges, which need a gap.", "By direction, the solution came to 0.74 W/(m K) in the plane of a and b, and 0.47 along c. The lowest isn't settled, since much of it is tunnelling between modes, which this method overestimates across weakly bound layers or chains.", "In r²SCAN+rVV10 the crystal has no gap, or one of under 0.1 eV. Heat that electrons carry, which is most of a good metal's, is left out, and so is their scattering of phonons. In our test, InAs, InSb and black phosphorus, whose calculated gaps are under 0.1 eV, came within 13% of their measured conductivities. Cu, TiC and θ-TaN came within 15% of the lattice's part in published calculations that have that scattering, but W was 4 times as high. Al was about 2 to 3.5 times as high as published even without it. TiN, HfN, TaC and NbC, which were checked for their high values, were 4 to 9 times as high as published lattice parts.", "The heat capacity is 1.42 MJ/(m³ K). In displacements as large as classical thermal motion's, the cubic forces are 36% of the harmonic ones. The strongest bonds set that figure, which says little of a loosely held atom. Over all the modes, most of which carry little heat, the phonons' widths are on average 13.4% of their frequencies. Four-phonon collisions make 15% of the scattering of those that carry the heat.", "Half of the heat is carried by phonons below 28 cm⁻¹, and nine tenths below 85, in a spectrum that reaches 158. Half is carried by free paths of over 4.4 nm, in modes that hold 2.8% of the heat capacity. Half is carried by phonons that are faster than 1.3 km/s, and half by those that live longer than 2.9 ps. These medians follow whichever modes still carry the heat, so more scattering can raise them.", "By frequency, in steps of 20 cm⁻¹ from zero, the shares of the heat are 35, 35, 15, 5, 3 and 5%, with 3% above 120. By branch, counted from the lowest at each wavevector, the first 6 carry 26, 24, 21, 5, 4 and 3%, and the other 15 together 17%.", "These are the 8 modes with the largest shares of the heat on this mesh of 1,521 wavevectors, each with its number of equivalent wavevectors, its frequency, speed and lifetime, and their joint share: branch 3 at q = (0, 0, 1/3), ×2, 6 cm⁻¹, 2.1 km/s, 120 ps, 2.8%; branch 3 at q = (1/13, 0, 0), ×6, 19 cm⁻¹, 2.5 km/s, 8.0 ps, 2.2%; branch 3 at q = (0, 1/13, 1/3), ×6, 19 cm⁻¹, 2.3 km/s, 12 ps, 2.2%; branch 2 at q = (1/13, 0, 0), ×6, 11 cm⁻¹, 1.7 km/s, 17 ps, 2.2%; branch 2 at q = (1/13, 0, 1/3), ×6, 8 cm⁻¹, 1.3 km/s, 24 ps, 1.5%; branch 1 at q = (1/13, 1/13, 2/3), ×12, 14 cm⁻¹, 1.7 km/s, 8.8 ps, 1.2%; branch 1 at q = (1/13, 1/13, 1/3), ×12, 11 cm⁻¹, 1.6 km/s, 9.1 ps, 1.2%; branch 2 at q = (0, 1/13, 1/3), ×6, 12 cm⁻¹, 1.7 km/s, 9.6 ps, 1.1%. The modes nearest Γ also stand for the longer waves that the mesh misses, so their shares, and those of the lowest frequencies, depend on the mesh.", "It would be 12% higher without four-phonon scattering, the same with one isotope of each element, and 2% lower by relaxation times, which treat every collision as resisting the flow. Tunnelling between modes gives 36% of it, or 0.24 W/(m K), which is left out of the shares of the heat above. Tunnelling isn't calculated again for any figure in grains, with one isotope or without four-phonon scattering. Our own correction for the longest sound waves, which phono3py's mesh samples poorly, gives 3% of the conductivity. In grains of 100 nm, whose walls scatter every phonon, it is 0.61 W/(m K), or 94% as much.", "At 600 K its phonons are strongly damped. Heat then also shifts their frequencies, which is left out, and can change the value by a third or more.", "A separate calculation of its harmonic spectrum, by frozen waves, found no imaginary mode at its own wavevectors."]}, "run_times": {"this_property": ["Drawing of randomly displaced supercells: 1 s on 4 vCPUs (AMD EPYC).", "r²SCAN+rVV10 single point, 118 runs: from 13 s (28 atoms, 18 k-points) to 53 s (35 atoms, 48 k-points) on 16 vCPUs, summing to 47 min.", "phono3py and FourPhonon, phonon Boltzmann transport with three-phonon scattering and randomly sampled four-phonon processes, after a fit of force constants to given forces (7 atoms, 1,521 three-phonon q-points): 3.7 min on 16 vCPUs (AMD EPYC).", "Together these used 14 vCPU-hours."]}}